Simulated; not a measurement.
{"formula": "SiSe2", "space_group": "Ibam", "property": "relaxed structure and ground state", "method": {"name": "vdW-DF2", "program": "VASP 6.6.1", "in_general": "The crystal is relaxed with density functional theory in VASP, a plane-wave PAW code, using vdW-DF2, a nonlocal van der Waals functional, with spin. DFT starts from a learned potential's guess (PET-MAD or PET-OMat) where that lies near the starting structure, and from the starting structure too where the guess goes far. A few collinear magnetic orders are tried wherever a moment survives, and the relaxation keeps the starting symmetry unless such an order lowers it. All this is at 0 K, for perfectly ordered crystals, without zero-point energy, spin–orbit coupling or a Hubbard U. VASP gives the energies, forces and stresses, and our own optimiser moves the atoms and the cell, with the stress corrected for the finite cutoff."}, "structure": {"cell": {"a": 6.066, "b": 10.181, "c": 6.088}, "sites": [["Si", "4a", 0, 0, 0.25], ["Se", "8j", 0.2143, 0.1209, 0]], "relaxed_in": "vdW-DF2", "starting_structure": "a measured one from the Crystallography Open Database", "before_relaxation": {"space_group": "Ibam", "cell": {"a": 5.998, "b": 9.669, "c": 5.851}, "sites": [["Si", "4a", 0, 0, 0.25], ["Se", "8j", 0.2116, 0.1234, 0]]}}, "values": {"volume_Å3_per_atom": 31.33, "density_g_per_cm3": 3.29, "formation_energy_eV_per_atom": -0.337, "band_gap_eV": 1.4, "least_direct_gap_eV": 1.65, "magnetic_order": "none"}, "measured": ["Measured at an unlisted temperature: a = 5.998 Å, b = 9.669 Å and c = 5.851 Å (Peters and Krebs, Acta Crystallographica B 38, 1270, 1982; COD 2107125). The relaxed volume is 10.8% larger. In the measured cell, the relaxed fractional coordinates put every atom within 0.03 Å of its measured place."], "notes_on_the_results": {"notes": ["Relaxed SiSe₂: space group Ibam, 6 atoms in the primitive cell, 31.33 Å³ per atom, 3.29 g/cm³", "Neighbours: Si has 4 Se at 2.35 Å [SiSe₄ tetrahedron, angles 99 to 117°]. Se has 2 Si at 2.35 Å (81° apart). The shortest Si–Si distance is 3.04 Å.", "The strongest bonds, judged by their lengths, form chains, and the shortest contact between those is Se–Se at 4.01 Å.", "DFT ends in this structure both from the starting structure and from a learned potential's guess.", "Formation energy: −0.337 eV per atom, from Si (space group Fd-3m) and trigonal Se (space group P3_121).", "Magnetism: no moments survive from a start with parallel spins.", "Band gap (vdW-DF2): 1.40 eV, indirect, from a point near k = (0.57, 0, 0) to the zone-boundary point k = (0, 1, 0). The least direct gap is 1.65 eV, at the zone-boundary point k = (0, 1, 0). Here k is in the reciprocal axes of the conventional cell."]}, "run_times": {"this_calculation": ["VASP, vdW-DF2 single point, 2 runs (6 atoms, spin-polarised, light settings): 24 s (3×3×3 k-mesh) and 29 s (32 k-points) on 16 vCPUs.", "The learned potential PET-OMat, finite-difference Hessian to precondition DFT's relaxation, 3 runs (6 atoms): 7 to 9 s each on 4 vCPUs (AMD EPYC), summing to 25 s.", "VASP, vdW-DF2 relaxation, 3 runs (6 atoms): from 90 s (5×5×5 k-mesh, 3 steps) to 2.1 min (3×3×3 k-mesh, 5 steps) on 16 vCPUs, summing to 5.3 min.", "VASP, vdW-DF2 single point with band energies (6 atoms, 72 k-points, bands at 89 k-points): 34 s on 16 vCPUs (AMD EPYC).", "Together these used 1.8 vCPU-hours."]}}